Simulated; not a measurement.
{"material": "NbPt₂ on AlGaN₂(0001)", "family": "contacts to nitride semiconductors", "design": {"semiconductor": "AlGaN2", "face": "(0001)", "contact": "NbPt2"}, "name": "NbPt₂ on AlGaN₂(0001)", "semiconductor": "AlGaN2", "semiconductor_face": "(0001)", "contact": "NbPt2", "contact_structure": "relaxed from COD 1523673", "contact_space_group": "Immm", "spin": "none, so any magnetic order is left out", "terminating_element": null, "segregated_element": null, "method": "Periodic cells of alternating semiconductor and contact, each with two interfaces and its own orientation of the contact, which takes the strain. The learned potential PET-MAD chose each cell's endings and arrangement. Our DFT code then relaxed all but the semiconductor's middle in r²SCAN (PAW, 480 eV). A barrier joins r²SCAN's Fermi level to the bulk's HSE06 band edges through the electrostatic potential in that middle, with spin–orbit coupling in the valence edge. It is the named face's, and the interface energy is the mean of that face's and the opposite one's. The interface energy is against the bulk semiconductor and the strained contact, whose strain energy is the learned potential's, at the chemical potentials given, which are in the middle of any range that is left free, and against the pure element for any added atoms. That with no reservoir has each cell at the potentials that favour it least, of those that the two crystals allow with the difference between the two mixed elements held as given. A relaxation has settled once its forces are under 0.12 eV/Å and the next step promises under 0.03 eV, or once they are under 0.35 eV/Å and two steps have gained under 0.03 eV.", "check_against_measurements": {"summary": "This method failed its comparison with measurements on such contacts. Against published electron barriers of 13 contacts on GaN and AlN, it was 1.16 eV off (root mean square), though studies of n-type and p-type layers differ by more than that among themselves. Within one study, the difference between two contacts was 1.00 eV off, which is worse than the 0.42 eV of predicting none. AlGaN₂, BN, most compounds and interface energies are unchecked. That comparison came before the search was made to favour stoichiometric faces, and a rerun of most of its cases was still worse than predicting none. The calculated gaps of GaN and AlN are 3.15 and 5.61 eV, against a measured 3.43 (Liu et al., MRS Proceedings) and 6.02 (Physical Review B 82, 075208, 2010). So these values are this method's, and aren't known to be a real contact's.", "properties": {}}, "notes": ["across this face the ordered alloy is a stack of pure planes, and each face is tried with only three of its four endings, so which parent compound's layer the contact meets, and a surplus of up to a plane, needn't be a preference", "on this polar face the barrier is rough, as the potential's slope in the semiconductor's middle is followed in a straight line to the face", "every interface is clean and at 0 K; the search lets the outer 3 to 4 Å of each crystal mix, which for a reactive metal can take up most or all of the contact, as that may be only 11 Å thick", "the search is short and can miss the lowest arrangement, and the barriers have no image lowering or band bending", "the k-mesh is shifted to leave out the zone's centre, so states at a band's very edge aren't sampled; a negative barrier means that the Fermi level lies in the band, and its size is rough", "VASP supplied the band edges' small steps from the k-mesh to the true extrema, and the spin–orbit shift", "the two mixed elements' chemical potentials differ as the energies of formation of AlN and GaN do, or as nearly as the contact allows", "in choosing the cells, any more or less N than a stoichiometric face has was priced at whichever end of the semiconductor's range of chemical potentials favours it least", "AlGaN₂ is an ordered crystal, which stands for the alloy with equal parts", "the search could add or remove outer atoms, so the element that meets the contact needn't be the one that usually ends this face"], "caution": "Some of these results are doubtful; see the notes after them.", "electron_barrier_eV": 1.94, "hole_barrier_eV": 2.24, "hse06_band_gap_eV": 4.18, "interface_energy_J_per_m2": 1.8, "interface_energy_with_no_reservoir_J_per_m2": 2.05, "values_are": "means over the cells", "cells_without_a_result": 0, "barrier_standard_error_eV": 0.34, "barrier_standard_error_is": "from these cells' scatter", "chemical_potentials_against_the_elements_eV": {"Al": -2.6, "Ga": -0.65, "N": -0.65, "Nb": -1.16, "Pt": -0.58}, "cells": [{"contact_face": "(013)", "contact_strains_percent": [-1.2, -1.6], "area_angstrom2": 60.0, "formula": "Al28Ga35N63Nb17Pt35", "electron_barrier_eV": 1.2, "hole_barrier_eV": 2.98, "interface_energy_J_per_m2": 1.87, "rough_electron_barrier_at_the_opposite_face_eV": 2.44, "k_mesh": [4, 4, 1], "largest_force_eV_per_angstrom": 0.092, "relaxation_settled": true, "thickest_mixed_layer_angstrom": 2.8, "contact_atoms": 52, "contact_atoms_over_3.6_angstrom_from_the_semiconductors": 31, "structure_from_the_learned_potential": {"lattice_angstrom": [[-1.573, 8.172, 0.0], [-6.291, -5.448, 0.0], [-0.892, -5.091, 37.266]], "species": ["Pt", "Pt", "Pt", "Pt", "Pt", "Nb", "Nb", "Nb", "Pt", "Nb", "Pt", "Nb", "Pt", "Pt", "Pt", "Pt", "N", "N", "N", "N", "N", "N", "N", "Ga", "Ga", "Ga", "Ga", "Ga", "Ga", "Ga", "N", "N", "N", "N", "N", "N", "N", "Al", "Al", "Al", "Al", "Al", "Al", "Al", "N", "N", "N", "N", "N", "N", "N", "Ga", "Ga", "Ga", "Ga", "Ga", "Ga", "Ga", "N", "N", "N", "N", "N", "N", "N", "Al", "Al", "Al", "Al", "Al", "Al", "Al", "N", "N", "N", "N", "N", "N", "N", "Ga", "Ga", "Ga", "Ga", "Ga", "Ga", "Ga", "N", "N", "N", "N", "N", "N", "N", "Al", "Al", "Al", "Al", "Al", "Al", "Al", "N", "N", "N", "N", "N", "N", "N", "Ga", "Ga", "Ga", "Ga", "Ga", "Ga", "Ga", "Al", "N", "N", "N", "N", "N", "N", "N", "Al", "Al", "Al", "Al", "Al", "Al", "N", "N", "N", "N", "N", "N", "Ga", "Nb", "Ga", "Nb", "Ga", "Ga", "N", "Ga", "Pt", "Pt", "Pt", "Pt", "Pt", "Ga", "Pt", "Nb", "Ga", "Pt", "Pt", "Pt", "Pt", "Nb", "Pt", "Pt", "Nb", "Nb", "Pt", "Pt", "Pt", "Nb", "Nb", "Nb", "Pt", "Pt", "Pt", "Pt", "Pt", "Pt", "Nb", "Nb", "Nb", "Pt", "Pt", "Pt"], "cartesian_positions_angstrom": [[-1.623, 2.824, -14.975], [-5.35, -3.603, -14.956], [-3.777, 0.905, -14.922], [-4.228, 3.715, -14.855], [-1.201, -0.055, -14.829], [-2.078, 5.499, -14.791], [-5.815, -0.884, -14.725], [-3.268, -1.814, -14.729], [-6.351, 1.924, -14.669], [-4.343, 2.288, -12.599], [-3.504, 5.094, -12.618], [-6.269, -4.951, -12.595], [-2.828, 0.025, -12.58], [-4.879, -2.656, -12.538], [-6.542, 0.432, -12.502], [-1.606, 2.596, -12.419], [-4.697, 2.687, -10.606], [-6.269, -5.411, -10.583], [-3.156, 5.43, -10.551], [-3.135, -0.01, -10.495], [-6.313, 0.018, -10.475], [-4.725, -2.729, -10.457], [-1.578, 2.721, -10.351], [-1.564, -0.932, -9.913], [-4.723, -0.901, -9.898], [-4.716, 4.531, -9.889], [-1.59, 4.554, -9.864], [-6.286, 1.826, -9.861], [-3.131, 1.783, -9.798], [-6.284, -3.605, -9.789], [-1.564, -0.912, -7.932], [-4.716, 4.529, -7.919], [-6.29, 1.829, -7.914], [-4.718, -0.907, -7.912], [-1.575, 4.548, -7.89], [-3.159, 1.809, -7.866], [-6.289, -3.639, -7.859], [-6.288, -0.001, -7.326], [-3.145, 5.447, -7.326], [-4.709, -2.72, -7.319], [-3.145, -0.015, -7.319], [-1.577, 2.733, -7.306], [-1.578, 8.165, -7.31], [-4.724, 2.728, -7.304], [-4.716, -2.723, -5.43], [-6.29, 0.004, -5.434], [-3.144, -0.004, -5.431], [-4.723, 2.726, -5.423], [-0.003, -0.005, -5.426], [-1.575, 2.726, -5.421], [-3.15, 5.45, -5.434], [-6.29, -3.632, -4.76], [-1.573, 4.544, -4.76], [-4.719, -0.907, -4.759], [-6.293, 1.815, -4.754], [-1.575, -0.91, -4.755], [-3.146, 1.814, -4.758], [-4.718, 4.543, -4.755], [-6.291, -3.632, -2.798], [-1.573, 4.54, -2.798], [-4.718, -0.908, -2.798], [-6.291, 1.816, -2.798], [-1.573, -0.908, -2.798], [-3.145, 1.816, -2.798], [-4.718, 4.54, -2.798], [-4.718, -2.724, -2.226], [-6.291, 0.0, -2.226], [-3.145, 0.0, -2.226], [-4.718, 2.724, -2.226], [0.0, 0.0, -2.226], [-1.573, 2.724, -2.226], [-3.145, 5.448, -2.226], [-4.718, -2.724, -0.334], [-6.291, 0.0, -0.334], [-3.145, 0.0, -0.334], [-4.718, 2.724, -0.334], [0.0, 0.0, -0.334], [-1.573, 2.724, -0.334], [-3.145, 5.448, -0.334], [-6.291, -3.632, 0.334], [-1.573, 4.54, 0.334], [-4.718, -0.908, 0.334], [-6.291, 1.816, 0.334], [-1.573, -0.908, 0.334], [-3.145, 1.816, 0.334], [-4.718, 4.54, 0.334], [-6.291, -3.632, 2.3], [-1.573, 4.54, 2.3], [-4.718, -0.908, 2.3], [-6.291, 1.816, 2.3], [-1.573, -0.908, 2.3], [-3.145, 1.816, 2.3], [-4.718, 4.54, 2.3], [-4.718, -2.724, 2.872], [-6.291, 0.0, 2.872], [-3.145, 0.0, 2.872], [-4.718, 2.724, 2.872], [0.0, 0.0, 2.872], [-1.573, 2.724, 2.872], [-3.145, 5.448, 2.872], [-4.718, -2.723, 4.775], [-6.296, -0.001, 4.773], [-3.149, 0.004, 4.778], [-4.718, 2.726, 4.778], [0.003, 0.004, 4.78], [-1.573, 2.725, 4.778], [-3.146, 5.445, 4.775], [-6.29, -3.625, 5.418], [-1.574, 4.541, 5.428], [-4.725, -0.907, 5.416], [-6.287, 1.812, 5.421], [-1.573, -0.91, 5.408], [-3.146, 1.821, 5.419], [-4.718, 4.542, 5.425], [-4.734, 2.735, 7.954], [-4.721, -0.91, 7.389], [-6.284, 1.808, 7.403], [-1.575, 4.528, 7.407], [-1.57, -0.908, 7.382], [-4.717, 4.541, 7.41], [-3.152, 1.823, 7.42], [-6.287, -3.616, 7.417], [-7.858, 2.721, 7.901], [-3.15, -0.014, 7.906], [-1.578, 2.728, 7.951], [-4.7, -2.708, 7.95], [-3.138, 5.45, 7.961], [-6.292, -0.014, 7.977], [-7.843, 2.753, 9.805], [-3.16, -0.023, 9.814], [-3.125, 5.476, 9.841], [-6.301, -0.038, 9.853], [-4.673, -2.71, 9.888], [-1.606, 2.663, 9.942], [-1.528, -0.936, 10.622], [-6.226, -3.638, 10.626], [-6.331, 1.721, 10.684], [-3.26, 1.704, 10.665], [-1.578, 4.653, 10.755], [-4.805, -0.888, 10.807], [-4.736, 2.729, 9.914], [-4.604, 4.632, 10.774], [-4.348, 0.606, 12.859], [-6.533, -1.401, 12.993], [-7.184, 1.289, 12.965], [-6.189, -4.175, 13.074], [-2.977, 4.649, 12.97], [-1.864, -0.678, 13.091], [-3.942, -2.326, 13.074], [-5.196, 3.093, 13.286], [-2.328, 2.24, 13.359], [-6.174, 4.207, 15.446], [-5.641, 1.417, 15.41], [-3.558, 3.277, 15.442], [-3.021, 0.48, 15.395], [-1.439, 5.07, 15.394], [-1.993, 7.747, 15.399], [-0.895, 2.39, 15.46], [-5.109, -1.259, 15.448], [-4.061, 5.944, 15.488], [-6.162, -0.067, 17.742], [-2.484, 6.275, 17.735], [-3.539, -0.978, 17.751], [-1.448, 0.817, 17.738], [-4.06, 1.712, 17.758], [-6.711, 2.632, 17.756], [-4.609, 4.439, 17.767], [-5.65, -2.811, 17.794], [-1.972, 3.528, 17.778], [-5.132, 2.899, 20.008], [-6.19, -4.343, 20.084], [-2.494, 2.025, 20.099], [-6.689, -1.63, 20.097], [-3.044, 4.712, 20.042], [-4.097, -2.545, 20.074], [-1.976, -0.729, 20.112], [-4.605, 0.177, 20.154], [-7.225, 1.078, 20.129]]}, "structure_relaxed_in_r2scan": {"lattice_angstrom": [[-1.573, 8.172, 0.0], [-6.291, -5.448, 0.0], [-0.836, -5.032, 37.266]], "species": ["Pt", "Pt", "Pt", "Pt", "Pt", "Nb", "Nb", "Nb", "Pt", "Nb", "Pt", "Nb", "Pt", "Pt", "Pt", "Pt", "N", "N", "N", "N", "N", "N", "N", "Ga", "Ga", "Ga", "Ga", "Ga", "Ga", "Ga", "N", "N", "N", "N", "N", "N", "N", "Al", "Al", "Al", "Al", "Al", "Al", "Al", "N", "N", "N", "N", "N", "N", "N", "Ga", "Ga", "Ga", "Ga", "Ga", "Ga", "Ga", "N", "N", "N", "N", "N", "N", "N", "Al", "Al", "Al", "Al", "Al", "Al", "Al", "N", "N", "N", "N", "N", "N", "N", "Ga", "Ga", "Ga", "Ga", "Ga", "Ga", "Ga", "N", "N", "N", "N", "N", "N", "N", "Al", "Al", "Al", "Al", "Al", "Al", "Al", "N", "N", "N", "N", "N", "N", "N", "Ga", "Ga", "Ga", "Ga", "Ga", "Ga", "Ga", "Al", "N", "N", "N", "N", "N", "N", "N", "Al", "Al", "Al", "Al", "Al", "Al", "N", "N", "N", "N", "N", "N", "Ga", "Nb", "Ga", "Nb", "Ga", "Ga", "N", "Ga", "Pt", "Pt", "Pt", "Pt", "Pt", "Ga", "Pt", "Nb", "Ga", "Pt", "Pt", "Pt", "Pt", "Nb", "Pt", "Pt", "Nb", "Nb", "Pt", "Pt", "Pt", "Nb", "Nb", "Nb", "Pt", "Pt", "Pt", "Pt", "Pt", "Pt", "Nb", "Nb", "Nb", "Pt", "Pt", "Pt"], "cartesian_positions_angstrom": [[-1.626, 2.834, -14.952], [-5.362, -3.619, -14.948], [-3.778, 0.937, -14.898], [-4.243, 3.695, -14.854], [-1.2, -0.006, -14.816], [-2.094, 5.518, -14.791], [-5.835, -0.874, -14.738], [-3.256, -1.808, -14.74], [-6.364, 1.923, -14.685], [-4.33, 2.289, -12.619], [-3.513, 5.053, -12.598], [-6.278, -4.903, -12.605], [-2.806, -0.002, -12.59], [-4.856, -2.666, -12.52], [-6.548, 0.402, -12.515], [-1.624, 2.64, -12.415], [-4.688, 2.685, -10.592], [-6.268, -5.397, -10.591], [-3.154, 5.429, -10.52], [-3.133, -0.012, -10.492], [-6.31, 0.017, -10.46], [-4.721, -2.73, -10.43], [-1.581, 2.726, -10.327], [-1.561, -0.929, -9.925], [-4.723, -0.897, -9.9], [-4.714, 4.523, -9.887], [-1.585, 4.557, -9.861], [-6.283, 1.829, -9.88], [-3.13, 1.779, -9.807], [-6.286, -3.599, -9.79], [-1.561, -0.908, -7.918], [-4.714, 4.529, -7.897], [-6.291, 1.832, -7.904], [-4.715, -0.906, -7.893], [-1.573, 4.548, -7.868], [-3.16, 1.808, -7.852], [-6.289, -3.639, -7.84], [-6.287, 0.003, -7.334], [-3.143, 5.449, -7.331], [-4.709, -2.72, -7.323], [-3.143, -0.013, -7.324], [-1.578, 2.732, -7.313], [-1.576, 8.166, -7.312], [-4.723, 2.727, -7.307], [-4.714, -2.723, -5.42], [-6.287, 0.004, -5.426], [-3.141, -0.004, -5.421], [-4.721, 2.725, -5.412], [-0.001, -0.006, -5.415], [-1.574, 2.726, -5.413], [-3.149, 5.45, -5.424], [-6.289, -3.632, -4.77], [-1.572, 4.544, -4.772], [-4.717, -0.907, -4.769], [-6.291, 1.814, -4.762], [-1.573, -0.911, -4.763], [-3.145, 1.813, -4.768], [-4.717, 4.542, -4.764], [-6.291, -3.632, -2.798], [-1.573, 4.54, -2.798], [-4.718, -0.908, -2.798], [-6.291, 1.816, -2.798], [-1.573, -0.908, -2.798], [-3.145, 1.816, -2.798], [-4.718, 4.54, -2.798], [-4.718, -2.724, -2.226], [-6.291, 0.0, -2.226], [-3.145, 0.0, -2.226], [-4.718, 2.724, -2.226], [0.0, 0.0, -2.226], [-1.573, 2.724, -2.226], [-3.145, 5.448, -2.226], [-4.718, -2.724, -0.334], [-6.291, 0.0, -0.334], [-3.145, 0.0, -0.334], [-4.718, 2.724, -0.334], [0.0, 0.0, -0.334], [-1.573, 2.724, -0.334], [-3.145, 5.448, -0.334], [-6.291, -3.632, 0.334], [-1.573, 4.54, 0.334], [-4.718, -0.908, 0.334], [-6.291, 1.816, 0.334], [-1.573, -0.908, 0.334], [-3.145, 1.816, 0.334], [-4.718, 4.54, 0.334], [-6.291, -3.632, 2.3], [-1.573, 4.54, 2.3], [-4.718, -0.908, 2.3], [-6.291, 1.816, 2.3], [-1.573, -0.908, 2.3], [-3.145, 1.816, 2.3], [-4.718, 4.54, 2.3], [-4.718, -2.724, 2.872], [-6.291, 0.0, 2.872], [-3.145, 0.0, 2.872], [-4.718, 2.724, 2.872], [0.0, 0.0, 2.872], [-1.573, 2.724, 2.872], [-3.145, 5.448, 2.872], [-4.721, -2.729, 4.768], [-6.299, -0.003, 4.766], [-3.152, 0.001, 4.77], [-4.723, 2.724, 4.769], [-0.001, 0.0, 4.772], [-1.577, 2.723, 4.769], [-3.15, 5.441, 4.769], [-6.296, -3.629, 5.428], [-1.578, 4.537, 5.436], [-4.729, -0.912, 5.42], [-6.291, 1.809, 5.428], [-1.578, -0.914, 5.416], [-3.151, 1.82, 5.425], [-4.723, 4.538, 5.435], [-4.744, 2.726, 7.973], [-4.733, -0.917, 7.376], [-6.295, 1.804, 7.391], [-1.582, 4.529, 7.399], [-1.582, -0.916, 7.375], [-4.729, 4.534, 7.404], [-3.163, 1.82, 7.399], [-6.3, -3.625, 7.404], [-7.87, 2.711, 7.92], [-3.165, -0.017, 7.913], [-1.591, 2.726, 7.968], [-4.713, -2.714, 7.97], [-3.149, 5.441, 7.986], [-6.298, -0.017, 7.997], [-7.853, 2.728, 9.803], [-3.178, -0.025, 9.792], [-3.137, 5.455, 9.852], [-6.299, -0.034, 9.861], [-4.715, -2.718, 9.879], [-1.618, 2.662, 9.909], [-1.571, -0.944, 10.63], [-6.26, -3.666, 10.615], [-6.344, 1.714, 10.723], [-3.279, 1.679, 10.655], [-1.579, 4.65, 10.798], [-4.836, -0.92, 10.869], [-4.739, 2.717, 9.903], [-4.626, 4.626, 10.812], [-4.272, 0.585, 12.876], [-6.551, -1.429, 12.958], [-7.182, 1.27, 13.005], [-6.154, -4.167, 13.031], [-2.961, 4.654, 13.019], [-1.833, -0.747, 13.089], [-3.941, -2.358, 13.057], [-5.176, 3.07, 13.246], [-2.318, 2.219, 13.374], [-6.145, 4.191, 15.432], [-5.608, 1.427, 15.399], [-3.535, 3.273, 15.436], [-2.995, 0.501, 15.416], [-1.432, 5.098, 15.385], [-1.973, 7.768, 15.417], [-0.869, 2.39, 15.446], [-5.078, -1.264, 15.429], [-4.048, 5.959, 15.481], [-6.126, -0.064, 17.748], [-2.458, 6.288, 17.741], [-3.515, -0.971, 17.749], [-1.417, 0.844, 17.742], [-4.027, 1.739, 17.767], [-6.672, 2.646, 17.76], [-4.57, 4.462, 17.758], [-5.623, -2.797, 17.768], [-1.937, 3.552, 17.767], [-5.096, 2.943, 20.036], [-6.147, -4.32, 20.086], [-2.467, 2.064, 20.117], [-6.637, -1.598, 20.09], [-3.021, 4.775, 20.041], [-4.06, -2.497, 20.06], [-1.944, -0.672, 20.1], [-4.565, 0.224, 20.141], [-7.18, 1.123, 20.12]]}}, {"contact_face": "(110)", "contact_strains_percent": [-1.2, -2.3], "area_angstrom2": 60.0, "formula": "Al28Ga35N63Nb17Pt37", "electron_barrier_eV": 2.2, "hole_barrier_eV": 1.98, "interface_energy_J_per_m2": 1.75, "rough_electron_barrier_at_the_opposite_face_eV": 2.02, "k_mesh": [4, 4, 1], "largest_force_eV_per_angstrom": 0.076, "relaxation_settled": true, "thickest_mixed_layer_angstrom": 0.0, "contact_atoms": 54, "contact_atoms_over_3.6_angstrom_from_the_semiconductors": 36, "structure_from_the_learned_potential": {"lattice_angstrom": [[-1.573, 8.172, 0.0], [-6.291, -5.448, 0.0], [-1.765, -0.614, 37.617]], "species": ["Pt", "Pt", "Pt", "Nb", "Nb", "Pt", "Nb", "Pt", "Pt", "Pt", "Pt", "Pt", "Pt", "Pt", "Pt", "Nb", "Nb", "Nb", "N", "N", "N", "N", "N", "N", "N", "Ga", "Ga", "Ga", "Ga", "Ga", "Ga", "Ga", "N", "N", "N", "N", "N", "N", "N", "Al", "Al", "Al", "Al", "Al", "Al", "Al", "N", "N", "N", "N", "N", "N", "N", "Ga", "Ga", "Ga", "Ga", "Ga", "Ga", "Ga", "N", "N", "N", "N", "N", "N", "N", "Al", "Al", "Al", "Al", "Al", "Al", "Al", "N", "N", "N", "N", "N", "N", "N", "Ga", "Ga", "Ga", "Ga", "Ga", "Ga", "Ga", "N", "N", "N", "N", "N", "N", "N", "Al", "Al", "Al", "Al", "Al", "Al", "Al", "N", "N", "N", "N", "N", "N", "N", "Ga", "Ga", "Ga", "Ga", "Ga", "Ga", "Ga", "Al", "N", "N", "N", "N", "N", "N", "N", "Al", "Al", "Al", "Al", "Al", "Al", "N", "N", "N", "N", "N", "N", "Ga", "Ga", "Ga", "Ga", "Ga", "Ga", "Ga", "N", "Nb", "Pt", "Pt", "Pt", "Pt", "Pt", "Pt", "Pt", "Nb", "Nb", "Pt", "Pt", "Nb", "Nb", "Pt", "Pt", "Pt", "Pt", "Nb", "Nb", "Nb", "Pt", "Pt", "Pt", "Pt", "Pt", "Pt", "Nb", "Nb", "Nb", "Pt", "Pt", "Pt", "Pt", "Pt", "Pt"], "cartesian_positions_angstrom": [[-4.976, 0.987, -15.28], [-3.367, 5.566, -15.166], [-2.31, 0.024, -15.219], [-2.797, 2.778, -15.156], [-4.366, -1.79, -15.182], [-0.737, 4.504, -14.992], [-1.25, 7.291, -14.947], [-0.186, 1.862, -14.748], [-5.433, 3.645, -15.123], [-4.462, -0.49, -12.982], [-2.961, 4.164, -12.904], [-2.514, 1.478, -12.913], [-0.718, 5.961, -12.676], [-4.163, -3.168, -12.771], [0.019, 0.378, -12.512], [-0.39, 3.198, -12.302], [-5.042, 2.378, -12.591], [-2.02, -1.388, -12.348], [-3.037, -0.1, -10.59], [-1.471, 2.784, -10.504], [-3.209, 5.551, -10.576], [-4.745, 2.652, -10.582], [-6.333, -0.034, -10.493], [-4.798, -2.73, -10.607], [-0.004, 0.005, -10.374], [-3.072, 1.776, -10.01], [-4.693, -0.899, -9.946], [-1.64, 4.6, -9.853], [-4.75, 4.536, -9.969], [-6.267, -3.652, -9.747], [-6.316, 1.763, -9.828], [-1.542, -0.876, -9.664], [-3.134, 1.808, -7.993], [-1.604, 4.55, -7.898], [-4.714, -0.91, -7.945], [-4.724, 4.536, -7.973], [-6.282, -3.63, -7.832], [-6.288, 1.807, -7.882], [-1.567, -0.907, -7.782], [-1.59, 2.726, -7.328], [-4.699, -2.712, -7.32], [-6.292, -0.015, -7.328], [-4.703, 2.72, -7.364], [-3.169, 0.019, -7.316], [-3.168, 5.428, -7.29], [0.026, 0.0, -7.252], [-4.708, -2.719, -5.435], [-6.293, -0.008, -5.438], [-3.156, 0.012, -5.432], [-4.711, 2.726, -5.463], [0.007, -0.0, -5.389], [-1.581, 2.724, -5.44], [-3.157, 5.44, -5.416], [-6.29, -3.621, -4.756], [-1.575, 4.538, -4.756], [-4.719, -0.906, -4.754], [-6.277, 1.81, -4.757], [-1.582, -0.907, -4.754], [-3.149, 1.823, -4.755], [-4.724, 4.531, -4.751], [-6.291, -3.632, -2.798], [-1.573, 4.54, -2.798], [-4.718, -0.908, -2.798], [-6.291, 1.816, -2.798], [-1.573, -0.908, -2.798], [-3.145, 1.816, -2.798], [-4.718, 4.54, -2.798], [-4.718, -2.724, -2.226], [-6.291, 0.0, -2.226], [-3.145, 0.0, -2.226], [-4.718, 2.724, -2.226], [0.0, 0.0, -2.226], [-1.573, 2.724, -2.226], [-3.145, 5.448, -2.226], [-4.718, -2.724, -0.334], [-6.291, 0.0, -0.334], [-3.145, 0.0, -0.334], [-4.718, 2.724, -0.334], [0.0, 0.0, -0.334], [-1.573, 2.724, -0.334], [-3.145, 5.448, -0.334], [-6.291, -3.632, 0.334], [-1.573, 4.54, 0.334], [-4.718, -0.908, 0.334], [-6.291, 1.816, 0.334], [-1.573, -0.908, 0.334], [-3.145, 1.816, 0.334], [-4.718, 4.54, 0.334], [-6.291, -3.632, 2.3], [-1.573, 4.54, 2.3], [-4.718, -0.908, 2.3], [-6.291, 1.816, 2.3], [-1.573, -0.908, 2.3], [-3.145, 1.816, 2.3], [-4.718, 4.54, 2.3], [-4.718, -2.724, 2.872], [-6.291, 0.0, 2.872], [-3.145, 0.0, 2.872], [-4.718, 2.724, 2.872], [0.0, 0.0, 2.872], [-1.573, 2.724, 2.872], [-3.145, 5.448, 2.872], [-4.712, -2.723, 4.772], [-6.289, 0.002, 4.773], [-3.149, -0.003, 4.771], [-4.721, 2.725, 4.772], [-0.002, -0.003, 4.773], [-1.575, 2.725, 4.799], [-3.15, 5.455, 4.772], [-6.27, -3.64, 5.399], [-1.576, 4.566, 5.402], [-4.718, -0.91, 5.434], [-6.291, 1.818, 5.43], [-1.578, -0.903, 5.436], [-3.167, 1.803, 5.405], [-4.714, 4.54, 5.433], [-1.573, 2.725, 7.69], [-6.288, 1.816, 7.392], [-4.715, 4.535, 7.396], [-4.716, -0.906, 7.398], [-1.576, -0.904, 7.402], [-6.286, -3.628, 7.407], [-1.578, 4.544, 7.413], [-3.146, 1.81, 7.419], [-7.863, 2.717, 7.966], [-4.702, -2.717, 7.974], [-6.281, 0.005, 7.969], [-3.161, 5.458, 7.981], [-4.725, 2.727, 7.983], [-3.147, -0.012, 8.001], [-6.289, -5.441, 9.838], [-6.295, 0.003, 9.846], [-4.692, -2.725, 9.852], [-3.165, 5.47, 9.867], [-4.721, 2.712, 9.865], [-3.164, -0.013, 9.895], [-4.706, 4.51, 10.616], [-4.756, -0.925, 10.61], [-1.554, -0.878, 10.61], [-6.31, 1.815, 10.579], [-1.576, 4.715, 10.652], [-6.141, -3.71, 10.659], [-3.3, 1.736, 10.723], [-1.567, 2.73, 10.686], [-1.524, 2.752, 12.772], [-1.117, -0.007, 12.971], [-2.113, 5.442, 12.996], [-5.693, -0.937, 12.992], [-4.156, 3.703, 13.032], [-5.217, -3.649, 13.015], [-6.24, 1.823, 13.032], [-3.626, 0.968, 13.107], [-3.117, -1.814, 13.248], [-1.559, 6.987, 15.248], [-1.11, 4.214, 15.308], [-0.615, 1.52, 15.294], [-3.185, 2.421, 15.459], [-4.787, -2.12, 15.402], [-3.681, 5.189, 15.483], [-2.65, -0.324, 15.485], [-5.789, 3.334, 15.395], [-5.287, 0.614, 15.408], [-1.714, -1.526, 17.816], [-4.883, 2.1, 17.729], [-0.157, 3.011, 17.638], [-2.761, 3.894, 17.826], [-4.348, -0.643, 17.737], [0.352, 0.26, 17.625], [-2.236, 1.211, 17.821], [-3.831, -3.329, 17.735], [-0.714, 5.757, 17.656], [-3.592, -1.89, 20.114], [-6.748, 1.752, 20.024], [-2.026, 2.646, 20.197], [-4.576, 3.555, 20.083], [-6.153, -1.016, 19.994], [-1.44, -0.073, 20.29], [-4.053, 0.882, 20.066], [-5.659, -3.692, 20.01], [-2.487, 5.415, 20.214]]}, "structure_relaxed_in_r2scan": {"lattice_angstrom": [[-1.573, 8.172, 0.0], [-6.291, -5.448, 0.0], [-1.618, -0.5, 37.555]], "species": ["Pt", "Pt", "Pt", "Nb", "Nb", "Pt", "Nb", "Pt", "Pt", "Pt", "Pt", "Pt", "Pt", "Pt", "Pt", "Nb", "Nb", "Nb", "N", "N", "N", "N", "N", "N", "N", "Ga", "Ga", "Ga", "Ga", "Ga", "Ga", "Ga", "N", "N", "N", "N", "N", "N", "N", "Al", "Al", "Al", "Al", "Al", "Al", "Al", "N", "N", "N", "N", "N", "N", "N", "Ga", "Ga", "Ga", "Ga", "Ga", "Ga", "Ga", "N", "N", "N", "N", "N", "N", "N", "Al", "Al", "Al", "Al", "Al", "Al", "Al", "N", "N", "N", "N", "N", "N", "N", "Ga", "Ga", "Ga", "Ga", "Ga", "Ga", "Ga", "N", "N", "N", "N", "N", "N", "N", "Al", "Al", "Al", "Al", "Al", "Al", "Al", "N", "N", "N", "N", "N", "N", "N", "Ga", "Ga", "Ga", "Ga", "Ga", "Ga", "Ga", "Al", "N", "N", "N", "N", "N", "N", "N", "Al", "Al", "Al", "Al", "Al", "Al", "N", "N", "N", "N", "N", "N", "Ga", "Ga", "Ga", "Ga", "Ga", "Ga", "Ga", "N", "Nb", "Pt", "Pt", "Pt", "Pt", "Pt", "Pt", "Pt", "Nb", "Nb", "Pt", "Pt", "Nb", "Nb", "Pt", "Pt", "Pt", "Pt", "Nb", "Nb", "Nb", "Pt", "Pt", "Pt", "Pt", "Pt", "Pt", "Nb", "Nb", "Nb", "Pt", "Pt", "Pt", "Pt", "Pt", "Pt"], "cartesian_positions_angstrom": [[-4.94, 0.909, -15.337], [-3.352, 5.503, -15.149], [-2.256, -0.026, -15.202], [-2.782, 2.724, -15.165], [-4.34, -1.838, -15.18], [-0.708, 4.447, -14.936], [-1.216, 7.251, -14.925], [-0.157, 1.805, -14.754], [-5.406, 3.556, -15.083], [-4.471, -0.515, -13.005], [-2.934, 4.149, -12.909], [-2.539, 1.443, -12.931], [-0.682, 5.926, -12.628], [-4.196, -3.211, -12.789], [-0.026, 0.324, -12.485], [-0.416, 3.139, -12.379], [-5.01, 2.342, -12.611], [-2.047, -1.438, -12.437], [-3.057, -0.103, -10.564], [-1.464, 2.777, -10.503], [-3.205, 5.552, -10.586], [-4.737, 2.672, -10.599], [-6.328, 0.0, -10.462], [-4.782, -2.745, -10.561], [-0.003, 0.01, -10.357], [-3.069, 1.772, -10.02], [-4.703, -0.911, -9.941], [-1.635, 4.595, -9.869], [-4.746, 4.546, -9.954], [-6.267, -3.643, -9.745], [-6.308, 1.79, -9.816], [-1.548, -0.883, -9.691], [-3.136, 1.811, -7.981], [-1.601, 4.55, -7.896], [-4.717, -0.91, -7.927], [-4.718, 4.536, -7.948], [-6.285, -3.629, -7.817], [-6.283, 1.816, -7.864], [-1.568, -0.909, -7.79], [-1.589, 2.727, -7.33], [-4.701, -2.714, -7.32], [-6.291, -0.013, -7.332], [-4.698, 2.722, -7.352], [-3.166, 0.016, -7.325], [-3.162, 5.432, -7.293], [0.02, 0.002, -7.261], [-4.708, -2.72, -5.425], [-6.292, -0.008, -5.432], [-3.153, 0.01, -5.428], [-4.71, 2.724, -5.446], [0.007, -0.002, -5.387], [-1.579, 2.725, -5.431], [-3.153, 5.442, -5.409], [-6.29, -3.623, -4.762], [-1.574, 4.538, -4.759], [-4.718, -0.906, -4.759], [-6.279, 1.809, -4.761], [-1.581, -0.906, -4.759], [-3.146, 1.82, -4.757], [-4.721, 4.532, -4.754], [-6.291, -3.632, -2.798], [-1.573, 4.54, -2.798], [-4.718, -0.908, -2.798], [-6.291, 1.816, -2.798], [-1.573, -0.908, -2.798], [-3.145, 1.816, -2.798], [-4.718, 4.54, -2.798], [-4.718, -2.724, -2.226], [-6.291, 0.0, -2.226], [-3.145, 0.0, -2.226], [-4.718, 2.724, -2.226], [0.0, 0.0, -2.226], [-1.573, 2.724, -2.226], [-3.145, 5.448, -2.226], [-4.718, -2.724, -0.334], [-6.291, 0.0, -0.334], [-3.145, 0.0, -0.334], [-4.718, 2.724, -0.334], [0.0, 0.0, -0.334], [-1.573, 2.724, -0.334], [-3.145, 5.448, -0.334], [-6.291, -3.632, 0.334], [-1.573, 4.54, 0.334], [-4.718, -0.908, 0.334], [-6.291, 1.816, 0.334], [-1.573, -0.908, 0.334], [-3.145, 1.816, 0.334], [-4.718, 4.54, 0.334], [-6.291, -3.632, 2.3], [-1.573, 4.54, 2.3], [-4.718, -0.908, 2.3], [-6.291, 1.816, 2.3], [-1.573, -0.908, 2.3], [-3.145, 1.816, 2.3], [-4.718, 4.54, 2.3], [-4.718, -2.724, 2.872], [-6.291, 0.0, 2.872], [-3.145, 0.0, 2.872], [-4.718, 2.724, 2.872], [0.0, 0.0, 2.872], [-1.573, 2.724, 2.872], [-3.145, 5.448, 2.872], [-4.721, -2.726, 4.765], [-6.298, -0.006, 4.765], [-3.146, 0.004, 4.764], [-4.711, 2.72, 4.764], [-0.002, 0.006, 4.766], [-1.575, 2.724, 4.765], [-3.143, 5.446, 4.764], [-6.298, -3.624, 5.436], [-1.578, 4.532, 5.441], [-4.718, -0.907, 5.422], [-6.29, 1.815, 5.415], [-1.576, -0.909, 5.423], [-3.138, 1.816, 5.442], [-4.718, 4.537, 5.423], [-1.579, 2.723, 8.035], [-6.291, 1.813, 7.366], [-4.718, 4.533, 7.377], [-4.719, -0.908, 7.378], [-1.577, -0.909, 7.379], [-6.304, -3.618, 7.406], [-1.585, 4.526, 7.414], [-3.132, 1.815, 7.413], [-7.863, 2.723, 7.933], [-4.71, -2.725, 7.951], [-6.294, -0.002, 7.945], [-3.158, 5.453, 7.969], [-4.719, 2.717, 7.955], [-3.149, -0.008, 7.972], [-6.279, -5.444, 9.804], [-6.304, 0.0, 9.822], [-4.692, -2.733, 9.832], [-3.173, 5.47, 9.861], [-4.722, 2.701, 9.834], [-3.159, -0.022, 9.866], [-4.716, 4.491, 10.574], [-4.753, -0.923, 10.538], [-1.54, -0.876, 10.553], [-6.305, 1.809, 10.523], [-1.583, 4.613, 10.59], [-6.233, -3.664, 10.554], [-3.217, 1.773, 10.634], [-1.585, 2.722, 10.03], [-1.522, 2.755, 13.065], [-1.076, 0.001, 12.923], [-2.052, 5.425, 12.966], [-5.662, -0.907, 12.906], [-4.185, 3.756, 13.008], [-5.243, -3.65, 12.919], [-6.235, 1.85, 13.01], [-3.617, 0.995, 13.035], [-3.084, -1.781, 13.172], [-1.541, 6.999, 15.217], [-1.04, 4.234, 15.301], [-0.544, 1.555, 15.254], [-3.153, 2.448, 15.429], [-4.726, -2.096, 15.294], [-3.648, 5.193, 15.426], [-2.594, -0.302, 15.431], [-5.77, 3.35, 15.344], [-5.247, 0.643, 15.328], [-1.627, -1.482, 17.763], [-4.778, 2.147, 17.631], [-0.071, 3.05, 17.588], [-2.666, 3.946, 17.803], [-4.249, -0.597, 17.656], [0.436, 0.31, 17.575], [-2.145, 1.254, 17.746], [-3.741, -3.29, 17.64], [-0.622, 5.81, 17.55], [-3.515, -1.832, 20.081], [-6.67, 1.805, 19.96], [-1.945, 2.692, 20.154], [-4.502, 3.612, 20.01], [-6.081, -0.948, 19.868], [-1.331, -0.012, 20.197], [-3.962, 0.927, 19.999], [-5.567, -3.629, 19.945], [-2.419, 5.467, 20.208]]}}, {"contact_face": "(110)", "contact_strains_percent": [-1.2, -2.3], "area_angstrom2": 60.0, "formula": "Al28Ga35N64Nb18Pt34", "electron_barrier_eV": 1.59, "hole_barrier_eV": 2.59, "interface_energy_J_per_m2": 1.77, "rough_electron_barrier_at_the_opposite_face_eV": 1.98, "k_mesh": [4, 4, 1], "largest_force_eV_per_angstrom": 0.115, "relaxation_settled": true, "thickest_mixed_layer_angstrom": 0.4, "contact_atoms": 52, "contact_atoms_over_3.6_angstrom_from_the_semiconductors": 30, "structure_from_the_learned_potential": {"lattice_angstrom": [[-1.573, 8.172, 0.0], [-6.291, -5.448, 0.0], [-1.834, -6.647, 37.529]], "species": ["Nb", "Pt", "Pt", "Pt", "Nb", "Pt", "Nb", "Pt", "Pt", "N", "Pt", "Nb", "Pt", "Pt", "Nb", "Pt", "Nb", "N", "N", "N", "N", "N", "N", "N", "Ga", "Ga", "Ga", "Ga", "Ga", "Ga", "Ga", "N", "N", "N", "N", "N", "N", "N", "Al", "Al", "Al", "Al", "Al", "Al", "Al", "N", "N", "N", "N", "N", "N", "N", "Ga", "Ga", "Ga", "Ga", "Ga", "Ga", "Ga", "N", "N", "N", "N", "N", "N", "N", "Al", "Al", "Al", "Al", "Al", "Al", "Al", "N", "N", "N", "N", "N", "N", "N", "Ga", "Ga", "Ga", "Ga", "Ga", "Ga", "Ga", "N", "N", "N", "N", "N", "N", "N", "Al", "Al", "Al", "Al", "Al", "Al", "Al", "N", "N", "N", "N", "N", "N", "N", "Ga", "Ga", "Ga", "Ga", "Ga", "Ga", "Ga", "Al", "N", "N", "N", "N", "N", "N", "N", "Al", "Al", "Al", "Al", "Al", "Al", "Ga", "N", "N", "N", "N", "N", "N", "Ga", "Ga", "Ga", "Ga", "Ga", "Ga", "N", "Nb", "Pt", "Pt", "Pt", "Pt", "Pt", "Pt", "Nb", "Nb", "Pt", "Pt", "Nb", "Pt", "Pt", "Pt", "Pt", "Nb", "Nb", "Pt", "Pt", "Pt", "Nb", "Nb", "Nb", "Pt", "Pt", "Pt", "Pt", "Pt", "Pt", "Nb", "Nb", "Nb", "Pt", "Pt", "Pt"], "cartesian_positions_angstrom": [[-3.882, -0.96, -15.08], [-6.513, -0.108, -15.192], [-2.821, 6.297, -15.133], [-4.35, 1.728, -15.081], [-6.926, 2.672, -14.946], [-6.027, -2.847, -15.015], [-2.327, 3.624, -14.803], [-4.953, 4.513, -14.671], [-1.772, 0.792, -14.682], [-4.444, -0.89, -12.954], [-2.902, 5.33, -12.647], [-4.831, -2.792, -12.598], [-5.021, 2.474, -12.582], [-1.13, 2.817, -12.584], [-3.228, 0.556, -12.51], [-0.235, -0.047, -12.571], [-6.63, 0.329, -12.589], [-6.293, -0.006, -10.586], [-4.714, -2.725, -10.556], [-3.141, 0.051, -10.537], [-3.147, 5.426, -10.517], [-1.556, 2.72, -10.493], [-4.744, 2.706, -10.463], [0.003, -0.014, -10.44], [-4.719, -0.896, -9.883], [-1.572, -0.932, -9.881], [-1.586, 4.53, -9.864], [-6.299, -3.654, -9.833], [-4.7, 4.523, -9.883], [-6.299, 1.817, -9.821], [-3.143, 1.875, -9.812], [-4.719, -0.905, -7.936], [-1.584, -0.912, -7.912], [-1.567, 4.539, -7.904], [-6.284, -3.632, -7.888], [-4.72, 4.538, -7.917], [-3.141, 1.824, -7.883], [-6.292, 1.804, -7.878], [-3.144, -0.002, -7.32], [-0.009, -0.007, -7.312], [-4.711, -2.724, -7.322], [-3.147, 5.446, -7.321], [-6.291, -0.006, -7.309], [-4.723, 2.729, -7.304], [-1.563, 2.729, -7.3], [-4.716, -2.72, -5.437], [-6.29, -0.004, -5.429], [-3.15, -0.0, -5.436], [-4.72, 2.727, -5.425], [-0.004, -0.001, -5.428], [-1.572, 2.725, -5.422], [-3.146, 5.448, -5.434], [-6.288, -3.632, -4.756], [-1.574, 4.542, -4.753], [-4.718, -0.908, -4.753], [-6.293, 1.815, -4.756], [-1.576, -0.908, -4.756], [-3.147, 1.816, -4.755], [-4.718, 4.543, -4.755], [-6.291, -3.632, -2.798], [-1.573, 4.54, -2.798], [-4.718, -0.908, -2.798], [-6.291, 1.816, -2.798], [-1.573, -0.908, -2.798], [-3.145, 1.816, -2.798], [-4.718, 4.54, -2.798], [-4.718, -2.724, -2.226], [-6.291, 0.0, -2.226], [-3.145, 0.0, -2.226], [-4.718, 2.724, -2.226], [0.0, 0.0, -2.226], [-1.573, 2.724, -2.226], [-3.145, 5.448, -2.226], [-4.718, -2.724, -0.334], [-6.291, 0.0, -0.334], [-3.145, 0.0, -0.334], [-4.718, 2.724, -0.334], [0.0, 0.0, -0.334], [-1.573, 2.724, -0.334], [-3.145, 5.448, -0.334], [-6.291, -3.632, 0.334], [-1.573, 4.54, 0.334], [-4.718, -0.908, 0.334], [-6.291, 1.816, 0.334], [-1.573, -0.908, 0.334], [-3.145, 1.816, 0.334], [-4.718, 4.54, 0.334], [-6.291, -3.632, 2.3], [-1.573, 4.54, 2.3], [-4.718, -0.908, 2.3], [-6.291, 1.816, 2.3], [-1.573, -0.908, 2.3], [-3.145, 1.816, 2.3], [-4.718, 4.54, 2.3], [-4.718, -2.724, 2.872], [-6.291, 0.0, 2.872], [-3.145, 0.0, 2.872], [-4.718, 2.724, 2.872], [0.0, 0.0, 2.872], [-1.573, 2.724, 2.872], [-3.145, 5.448, 2.872], [-4.723, -2.73, 4.771], [-6.294, 0.005, 4.774], [-3.146, 0.003, 4.797], [-4.722, 2.729, 4.77], [0.008, 0.002, 4.771], [-1.572, 2.724, 4.773], [-3.15, 5.445, 4.776], [-6.294, -3.635, 5.436], [-1.573, 4.539, 5.427], [-4.736, -0.922, 5.398], [-6.285, 1.821, 5.439], [-1.55, -0.913, 5.398], [-3.151, 1.843, 5.406], [-4.726, 4.54, 5.438], [-3.144, 0.0, 7.69], [-6.296, -3.632, 7.398], [-4.712, -0.917, 7.405], [-6.282, 1.82, 7.405], [-4.727, 4.536, 7.403], [-1.562, -0.895, 7.406], [-3.157, 1.819, 7.418], [-1.572, 4.539, 7.393], [-3.156, 5.448, 7.94], [-1.57, 2.72, 7.971], [-6.286, 0.007, 7.954], [-4.728, -2.74, 7.994], [-7.841, 2.737, 7.996], [-4.728, 2.732, 8.022], [-1.593, 4.569, 10.457], [-1.588, 2.714, 9.851], [-6.276, -0.002, 9.828], [-3.168, 5.473, 9.806], [-4.751, -2.742, 9.876], [-7.82, 2.734, 9.881], [-4.716, 2.736, 9.924], [-4.727, 4.592, 10.61], [-6.266, 1.766, 10.643], [-6.334, -3.628, 10.669], [-1.392, -0.99, 10.678], [-4.894, -1.014, 10.72], [-3.125, 1.994, 10.774], [-3.145, -0.032, 10.724], [-3.111, -0.145, 12.769], [-5.784, 0.782, 13.016], [-4.215, 5.221, 13.024], [-0.984, 1.587, 13.083], [-2.121, 7.006, 13.033], [-5.245, -1.97, 13.048], [-3.613, 2.535, 13.172], [-1.567, 4.31, 13.206], [-6.278, 3.456, 13.268], [-4.194, 0.897, 15.376], [-1.599, 0.015, 15.385], [-3.679, -1.789, 15.405], [-2.637, 5.448, 15.418], [-6.314, -0.885, 15.43], [-5.749, -3.593, 15.483], [-4.737, 3.659, 15.507], [-2.108, 2.718, 15.547], [-6.82, 1.834, 15.448], [-4.729, -0.652, 17.728], [-3.154, 3.899, 17.874], [-0.006, 0.266, 17.784], [-1.077, 5.721, 17.7], [-4.232, -3.352, 17.834], [-2.652, 1.184, 17.741], [-2.149, -1.544, 17.729], [-0.557, 3.006, 17.868], [-5.274, 2.086, 17.804], [-5.331, -2.335, 20.322], [-3.751, 2.208, 20.269], [-2.129, 6.746, 20.045], [-1.683, 3.967, 20.199], [-6.362, 3.076, 20.16], [-3.266, -0.544, 20.041], [-4.325, 4.981, 20.176], [-1.172, 1.316, 20.122], [-5.869, 0.404, 20.057]]}, "structure_relaxed_in_r2scan": {"lattice_angstrom": [[-1.573, 8.172, 0.0], [-6.291, -5.448, 0.0], [-1.891, -6.469, 37.432]], "species": ["Nb", "Pt", "Pt", "Pt", "Nb", "Pt", "Nb", "Pt", "Pt", "N", "Pt", "Nb", "Pt", "Pt", "Nb", "Pt", "Nb", "N", "N", "N", "N", "N", "N", "N", "Ga", "Ga", "Ga", "Ga", "Ga", "Ga", "Ga", "N", "N", "N", "N", "N", "N", "N", "Al", "Al", "Al", "Al", "Al", "Al", "Al", "N", "N", "N", "N", "N", "N", "N", "Ga", "Ga", "Ga", "Ga", "Ga", "Ga", "Ga", "N", "N", "N", "N", "N", "N", "N", "Al", "Al", "Al", "Al", "Al", "Al", "Al", "N", "N", "N", "N", "N", "N", "N", "Ga", "Ga", "Ga", "Ga", "Ga", "Ga", "Ga", "N", "N", "N", "N", "N", "N", "N", "Al", "Al", "Al", "Al", "Al", "Al", "Al", "N", "N", "N", "N", "N", "N", "N", "Ga", "Ga", "Ga", "Ga", "Ga", "Ga", "Ga", "Al", "N", "N", "N", "N", "N", "N", "N", "Al", "Al", "Al", "Al", "Al", "Al", "Ga", "N", "N", "N", "N", "N", "N", "Ga", "Ga", "Ga", "Ga", "Ga", "Ga", "N", "Nb", "Pt", "Pt", "Pt", "Pt", "Pt", "Pt", "Nb", "Nb", "Pt", "Pt", "Nb", "Pt", "Pt", "Pt", "Pt", "Nb", "Nb", "Pt", "Pt", "Pt", "Nb", "Nb", "Nb", "Pt", "Pt", "Pt", "Pt", "Pt", "Pt", "Nb", "Nb", "Nb", "Pt", "Pt", "Pt"], "cartesian_positions_angstrom": [[-3.816, -1.031, -15.062], [-6.434, -0.184, -15.106], [-2.77, 6.218, -15.078], [-4.297, 1.67, -15.009], [-6.916, 2.609, -14.969], [-5.994, -2.909, -14.976], [-2.273, 3.567, -14.848], [-4.911, 4.421, -14.728], [-1.725, 0.71, -14.665], [-4.289, -0.977, -12.936], [-2.902, 5.244, -12.623], [-4.806, -2.848, -12.635], [-5.063, 2.551, -12.565], [-1.114, 2.775, -12.564], [-3.24, 0.577, -12.555], [-0.231, -0.049, -12.54], [-6.705, 0.351, -12.577], [-6.308, 0.015, -10.581], [-4.721, -2.727, -10.545], [-3.149, 0.07, -10.529], [-3.157, 5.433, -10.492], [-1.552, 2.74, -10.469], [-4.746, 2.712, -10.446], [-0.006, -0.005, -10.422], [-4.722, -0.89, -9.91], [-1.593, -0.92, -9.897], [-1.593, 4.543, -9.862], [-6.295, -3.638, -9.839], [-4.714, 4.531, -9.882], [-6.302, 1.83, -9.821], [-3.142, 1.88, -9.818], [-4.724, -0.901, -7.929], [-1.589, -0.907, -7.899], [-1.569, 4.546, -7.883], [-6.288, -3.63, -7.87], [-4.724, 4.543, -7.893], [-3.144, 1.829, -7.865], [-6.297, 1.808, -7.861], [-3.15, 0.002, -7.329], [-0.014, -0.004, -7.319], [-4.716, -2.718, -7.326], [-3.151, 5.453, -7.327], [-6.292, -0.003, -7.312], [-4.726, 2.732, -7.309], [-1.566, 2.732, -7.306], [-4.718, -2.718, -5.426], [-6.289, -0.002, -5.417], [-3.151, 0.001, -5.427], [-4.722, 2.728, -5.414], [-0.006, 0.0, -5.419], [-1.573, 2.727, -5.412], [-3.146, 5.45, -5.425], [-6.289, -3.63, -4.764], [-1.575, 4.543, -4.761], [-4.718, -0.907, -4.759], [-6.295, 1.817, -4.763], [-1.578, -0.907, -4.764], [-3.148, 1.817, -4.764], [-4.719, 4.545, -4.763], [-6.291, -3.632, -2.798], [-1.573, 4.54, -2.798], [-4.718, -0.908, -2.798], [-6.291, 1.816, -2.798], [-1.573, -0.908, -2.798], [-3.145, 1.816, -2.798], [-4.718, 4.54, -2.798], [-4.718, -2.724, -2.226], [-6.291, 0.0, -2.226], [-3.145, 0.0, -2.226], [-4.718, 2.724, -2.226], [0.0, 0.0, -2.226], [-1.573, 2.724, -2.226], [-3.145, 5.448, -2.226], [-4.718, -2.724, -0.334], [-6.291, 0.0, -0.334], [-3.145, 0.0, -0.334], [-4.718, 2.724, -0.334], [0.0, 0.0, -0.334], [-1.573, 2.724, -0.334], [-3.145, 5.448, -0.334], [-6.291, -3.632, 0.334], [-1.573, 4.54, 0.334], [-4.718, -0.908, 0.334], [-6.291, 1.816, 0.334], [-1.573, -0.908, 0.334], [-3.145, 1.816, 0.334], [-4.718, 4.54, 0.334], [-6.291, -3.632, 2.3], [-1.573, 4.54, 2.3], [-4.718, -0.908, 2.3], [-6.291, 1.816, 2.3], [-1.573, -0.908, 2.3], [-3.145, 1.816, 2.3], [-4.718, 4.54, 2.3], [-4.718, -2.724, 2.872], [-6.291, 0.0, 2.872], [-3.145, 0.0, 2.872], [-4.718, 2.724, 2.872], [0.0, 0.0, 2.872], [-1.573, 2.724, 2.872], [-3.145, 5.448, 2.872], [-4.717, -2.733, 4.763], [-6.283, -0.005, 4.767], [-3.14, -0.005, 4.775], [-4.714, 2.719, 4.763], [0.007, -0.007, 4.763], [-1.572, 2.714, 4.766], [-3.144, 5.445, 4.769], [-6.287, -3.642, 5.437], [-1.568, 4.532, 5.426], [-4.716, -0.924, 5.42], [-6.284, 1.814, 5.439], [-1.558, -0.912, 5.423], [-3.148, 1.817, 5.426], [-4.719, 4.53, 5.438], [-3.138, -0.016, 7.842], [-6.284, -3.648, 7.382], [-4.693, -0.929, 7.403], [-6.28, 1.808, 7.386], [-4.716, 4.52, 7.386], [-1.565, -0.903, 7.41], [-3.15, 1.791, 7.412], [-1.563, 4.524, 7.371], [-3.144, 5.43, 7.953], [-1.56, 2.705, 7.972], [-6.278, -0.007, 7.956], [-4.716, -2.757, 8.001], [-7.835, 2.72, 8.013], [-4.72, 2.715, 8.022], [-1.562, 4.545, 10.482], [-1.574, 2.685, 9.828], [-6.252, -0.02, 9.805], [-3.149, 5.448, 9.8], [-4.74, -2.775, 9.866], [-7.812, 2.701, 9.888], [-4.703, 2.721, 9.901], [-4.703, 4.572, 10.615], [-6.24, 1.742, 10.644], [-6.335, -3.656, 10.663], [-1.388, -1.028, 10.702], [-4.894, -1.044, 10.722], [-3.111, 1.977, 10.761], [-3.144, -0.049, 10.635], [-3.147, -0.163, 12.775], [-5.859, 0.778, 13.01], [-4.275, 5.15, 13.034], [-1.001, 1.562, 13.057], [-2.238, 6.966, 13.094], [-5.293, -1.959, 13.061], [-3.664, 2.492, 13.157], [-1.652, 4.276, 13.147], [-6.328, 3.439, 13.229], [-4.257, 0.901, 15.378], [-1.658, 0.028, 15.397], [-3.732, -1.789, 15.396], [-2.69, 5.46, 15.408], [-6.375, -0.864, 15.384], [-5.812, -3.582, 15.442], [-4.787, 3.659, 15.457], [-2.174, 2.719, 15.53], [-6.887, 1.837, 15.437], [-4.768, -0.591, 17.687], [-3.195, 3.978, 17.787], [-0.045, 0.342, 17.724], [-1.098, 5.792, 17.693], [-4.268, -3.29, 17.774], [-2.688, 1.244, 17.746], [-2.164, -1.479, 17.677], [-0.586, 3.076, 17.775], [-5.3, 2.152, 17.73], [-5.344, -2.147, 20.197], [-3.759, 2.393, 20.168], [-2.142, 6.914, 19.99], [-1.69, 4.135, 20.101], [-6.367, 3.236, 20.098], [-3.252, -0.39, 19.995], [-4.314, 5.136, 20.089], [-1.149, 1.484, 20.079], [-5.848, 0.585, 20.012]]}}, {"contact_face": "(001)", "contact_strains_percent": [-0.9, -3.0], "area_angstrom2": 42.8, "formula": "Al20Ga25N45Nb16Pt28", "electron_barrier_eV": 2.76, "hole_barrier_eV": 1.42, "interface_energy_J_per_m2": 1.83, "rough_electron_barrier_at_the_opposite_face_eV": 1.16, "k_mesh": [6, 4, 1], "largest_force_eV_per_angstrom": 0.092, "relaxation_settled": true, "thickest_mixed_layer_angstrom": 0.0, "contact_atoms": 44, "contact_atoms_over_3.6_angstrom_from_the_semiconductors": 34, "structure_from_the_learned_potential": {"lattice_angstrom": [[0.0, 5.448, 0.0], [-7.864, -2.724, 0.0], [-3.914, 0.435, 39.622]], "species": ["Pt", "Pt", "Pt", "Pt", "Pt", "Pt", "Pt", "Pt", "Nb", "Nb", "Nb", "Nb", "N", "N", "N", "N", "N", "Ga", "Ga", "Ga", "Ga", "Ga", "N", "N", "N", "N", "N", "Al", "Al", "Al", "Al", "Al", "N", "N", "N", "N", "N", "Ga", "Ga", "Ga", "Ga", "Ga", "N", "N", "N", "N", "N", "Al", "Al", "Al", "Al", "Al", "N", "N", "N", "N", "N", "Ga", "Ga", "Ga", "Ga", "Ga", "N", "N", "N", "N", "N", "Al", "Al", "Al", "Al", "Al", "N", "N", "N", "N", "N", "Ga", "Ga", "Ga", "Ga", "Ga", "N", "N", "N", "N", "N", "Al", "Al", "Al", "Al", "Al", "N", "N", "N", "N", "N", "Ga", "Ga", "Ga", "Ga", "Ga", "Pt", "Pt", "Pt", "Pt", "Nb", "Nb", "Nb", "Nb", "Pt", "Pt", "Pt", "Pt", "Pt", "Pt", "Pt", "Pt", "Nb", "Nb", "Nb", "Nb", "Pt", "Pt", "Pt", "Pt", "Pt", "Pt", "Pt", "Pt", "Nb", "Nb", "Nb", "Nb"], "cartesian_positions_angstrom": [[-6.294, 0.146, -15.421], [-2.359, 0.146, -15.391], [-2.366, 2.871, -15.39], [-6.295, 2.872, -15.333], [-0.391, 4.25, -13.769], [-4.335, 1.526, -13.768], [-0.391, 1.512, -13.76], [-4.336, -1.212, -13.76], [-6.294, 0.16, -12.566], [-2.444, 0.157, -12.507], [-2.28, 2.88, -12.506], [-6.297, 2.868, -12.334], [-4.814, 2.718, -10.573], [-7.769, 2.719, -10.573], [-1.62, 2.721, -10.532], [-3.097, -0.003, -10.531], [-6.292, -0.008, -10.508], [-4.689, -0.941, -9.891], [-0.029, 1.784, -9.89], [-1.484, 4.545, -9.861], [-3.234, 1.821, -9.86], [-6.291, 1.783, -9.732], [-0.006, 1.815, -7.927], [-4.712, -0.909, -7.928], [-1.558, 4.546, -7.922], [-3.16, 1.822, -7.922], [-6.29, 1.807, -7.835], [-3.145, 0.001, -7.329], [-1.573, 2.725, -7.329], [-6.291, -0.021, -7.303], [-4.712, 2.734, -7.293], [-0.006, 0.01, -7.292], [-6.292, -0.008, -5.43], [-3.146, 0.002, -5.448], [-4.716, 2.728, -5.424], [-0.005, 0.004, -5.424], [-1.575, 2.726, -5.448], [-7.868, -0.905, -4.747], [-4.715, -0.905, -4.747], [-6.292, 1.815, -4.751], [-1.578, 4.539, -4.752], [-3.142, 1.815, -4.752], [-7.864, -0.908, -2.798], [-4.718, -0.908, -2.798], [-6.291, 1.816, -2.798], [-1.573, 4.54, -2.798], [-3.145, 1.816, -2.798], [-6.291, 0.0, -2.226], [-3.145, 0.0, -2.226], [-4.718, 2.724, -2.226], [0.0, 0.0, -2.226], [-1.573, 2.724, -2.226], [-6.291, 0.0, -0.334], [-3.145, 0.0, -0.334], [-4.718, 2.724, -0.334], [0.0, 0.0, -0.334], [-1.573, 2.724, -0.334], [-7.864, -0.908, 0.334], [-4.718, -0.908, 0.334], [-6.291, 1.816, 0.334], [-1.573, 4.54, 0.334], [-3.145, 1.816, 0.334], [-7.864, -0.908, 2.3], [-4.718, -0.908, 2.3], [-6.291, 1.816, 2.3], [-1.573, 4.54, 2.3], [-3.145, 1.816, 2.3], [-6.291, 0.0, 2.872], [-3.145, 0.0, 2.872], [-4.718, 2.724, 2.872], [0.0, 0.0, 2.872], [-1.573, 2.724, 2.872], [-6.292, 0.003, 4.768], [-3.145, 0.002, 4.768], [-4.718, 2.722, 4.767], [-0.003, -0.002, 4.767], [-1.575, 2.726, 4.768], [-7.866, -0.909, 5.42], [-4.718, -0.909, 5.42], [-6.292, 1.821, 5.431], [-1.575, 4.541, 5.432], [-3.145, 1.817, 5.432], [-7.863, -0.912, 7.382], [-4.718, -0.912, 7.382], [-1.579, 4.541, 7.404], [-3.139, 1.817, 7.404], [-6.291, 1.824, 7.404], [-6.291, -0.004, 7.935], [-1.557, 2.722, 7.963], [-3.162, -0.001, 7.963], [-4.709, 2.73, 7.966], [-0.009, 0.006, 7.966], [-6.293, -0.011, 9.819], [-1.521, 2.716, 9.868], [-3.199, -0.006, 9.87], [-4.692, 2.727, 9.88], [-0.028, 0.003, 9.88], [-6.292, 1.818, 10.493], [-1.613, 4.546, 10.549], [-3.107, 1.824, 10.551], [-4.765, -0.914, 10.609], [-7.819, -0.916, 10.611], [-6.285, -2.056, 12.71], [-2.325, 0.633, 12.758], [-2.374, 3.358, 12.76], [-6.279, 0.65, 12.769], [-4.304, -0.773, 14.163], [-0.392, 1.952, 14.164], [-4.328, 1.952, 14.192], [-0.368, 4.677, 14.193], [-6.278, -2.134, 15.581], [-2.35, 0.588, 15.593], [-2.344, 3.312, 15.593], [-6.279, 0.584, 15.595], [-4.313, -0.775, 17.073], [-0.382, 1.948, 17.073], [-4.316, 1.95, 17.074], [-0.379, 4.674, 17.074], [-6.28, 0.583, 18.498], [-2.347, 3.308, 18.498], [-6.278, -2.14, 18.501], [-2.348, 0.584, 18.499], [-4.312, -0.777, 19.912], [-0.382, 1.945, 19.912], [-4.312, 1.945, 19.912], [-0.382, 4.671, 19.912], [-6.28, 0.584, 21.405], [-2.347, 3.308, 21.397], [-6.278, -2.14, 21.405], [-2.347, 0.584, 21.422], [-0.382, 4.67, 22.818], [-4.312, -0.778, 22.818], [-0.382, 1.941, 22.817], [-4.312, 1.941, 22.816]]}, "structure_relaxed_in_r2scan": {"lattice_angstrom": [[0.0, 5.448, 0.0], [-7.864, -2.724, 0.0], [-3.919, 0.406, 39.633]], "species": ["Pt", "Pt", "Pt", "Pt", "Pt", "Pt", "Pt", "Pt", "Nb", "Nb", "Nb", "Nb", "N", "N", "N", "N", "N", "Ga", "Ga", "Ga", "Ga", "Ga", "N", "N", "N", "N", "N", "Al", "Al", "Al", "Al", "Al", "N", "N", "N", "N", "N", "Ga", "Ga", "Ga", "Ga", "Ga", "N", "N", "N", "N", "N", "Al", "Al", "Al", "Al", "Al", "N", "N", "N", "N", "N", "Ga", "Ga", "Ga", "Ga", "Ga", "N", "N", "N", "N", "N", "Al", "Al", "Al", "Al", "Al", "N", "N", "N", "N", "N", "Ga", "Ga", "Ga", "Ga", "Ga", "N", "N", "N", "N", "N", "Al", "Al", "Al", "Al", "Al", "N", "N", "N", "N", "N", "Ga", "Ga", "Ga", "Ga", "Ga", "Pt", "Pt", "Pt", "Pt", "Nb", "Nb", "Nb", "Nb", "Pt", "Pt", "Pt", "Pt", "Pt", "Pt", "Pt", "Pt", "Nb", "Nb", "Nb", "Nb", "Pt", "Pt", "Pt", "Pt", "Pt", "Pt", "Pt", "Pt", "Nb", "Nb", "Nb", "Nb"], "cartesian_positions_angstrom": [[-6.294, 0.192, -15.402], [-2.358, 0.195, -15.379], [-2.365, 2.921, -15.38], [-6.294, 2.922, -15.348], [-0.386, 4.294, -13.798], [-4.334, 1.568, -13.801], [-0.396, 1.558, -13.786], [-4.335, -1.168, -13.784], [-6.293, 0.218, -12.594], [-2.424, 0.197, -12.526], [-2.3, 2.924, -12.52], [-6.296, 2.922, -12.355], [-4.819, 2.723, -10.532], [-7.763, 2.723, -10.532], [-1.641, 2.72, -10.53], [-3.079, -0.004, -10.53], [-6.291, -0.006, -10.515], [-4.687, -0.928, -9.902], [-0.032, 1.796, -9.902], [-1.481, 4.544, -9.867], [-3.24, 1.819, -9.865], [-6.291, 1.782, -9.736], [-0.006, 1.814, -7.913], [-4.713, -0.91, -7.913], [-1.56, 4.538, -7.907], [-3.158, 1.814, -7.907], [-6.291, 1.798, -7.82], [-3.145, -0.005, -7.331], [-1.573, 2.719, -7.332], [-6.291, -0.025, -7.304], [-4.713, 2.729, -7.303], [-0.005, 0.004, -7.303], [-6.291, -0.012, -5.417], [-3.144, -0.002, -5.436], [-4.714, 2.724, -5.418], [-0.004, 0.0, -5.418], [-1.574, 2.722, -5.437], [-7.868, -0.909, -4.752], [-4.714, -0.91, -4.752], [-6.291, 1.811, -4.759], [-1.576, 4.536, -4.757], [-3.143, 1.812, -4.757], [-7.864, -0.908, -2.798], [-4.718, -0.908, -2.798], [-6.291, 1.816, -2.798], [-1.573, 4.54, -2.798], [-3.145, 1.816, -2.798], [-6.291, 0.0, -2.226], [-3.145, 0.0, -2.226], [-4.718, 2.724, -2.226], [0.0, 0.0, -2.226], [-1.573, 2.724, -2.226], [-6.291, 0.0, -0.334], [-3.145, 0.0, -0.334], [-4.718, 2.724, -0.334], [0.0, 0.0, -0.334], [-1.573, 2.724, -0.334], [-7.864, -0.908, 0.334], [-4.718, -0.908, 0.334], [-6.291, 1.816, 0.334], [-1.573, 4.54, 0.334], [-3.145, 1.816, 0.334], [-7.864, -0.908, 2.3], [-4.718, -0.908, 2.3], [-6.291, 1.816, 2.3], [-1.573, 4.54, 2.3], [-3.145, 1.816, 2.3], [-6.291, 0.0, 2.872], [-3.145, 0.0, 2.872], [-4.718, 2.724, 2.872], [0.0, 0.0, 2.872], [-1.573, 2.724, 2.872], [-6.291, -0.002, 4.757], [-3.145, -0.003, 4.757], [-4.717, 2.718, 4.756], [-0.001, -0.006, 4.756], [-1.573, 2.721, 4.757], [-7.864, -0.914, 5.427], [-4.718, -0.914, 5.427], [-6.291, 1.814, 5.435], [-1.574, 4.536, 5.435], [-3.144, 1.812, 5.435], [-7.86, -0.922, 7.374], [-4.722, -0.922, 7.374], [-1.58, 4.531, 7.388], [-3.139, 1.807, 7.387], [-6.291, 1.813, 7.389], [-6.291, -0.011, 7.955], [-1.558, 2.712, 7.971], [-3.161, -0.012, 7.971], [-4.71, 2.715, 7.978], [-0.009, -0.009, 7.978], [-6.292, -0.015, 9.832], [-1.518, 2.698, 9.856], [-3.203, -0.026, 9.855], [-4.686, 2.7, 9.869], [-0.032, -0.024, 9.87], [-6.292, 1.825, 10.544], [-1.62, 4.53, 10.57], [-3.1, 1.804, 10.569], [-4.761, -0.943, 10.617], [-7.822, -0.943, 10.615], [-6.277, -2.028, 12.747], [-2.325, 0.66, 12.773], [-2.374, 3.384, 12.776], [-6.279, 0.654, 12.792], [-4.267, -0.746, 14.198], [-0.427, 1.975, 14.197], [-4.36, 1.982, 14.19], [-0.342, 4.704, 14.182], [-6.283, -2.103, 15.609], [-2.35, 0.613, 15.632], [-2.345, 3.335, 15.627], [-6.282, 0.601, 15.629], [-4.313, -0.761, 17.089], [-0.384, 1.963, 17.091], [-4.322, 1.964, 17.089], [-0.378, 4.688, 17.091], [-6.282, 0.602, 18.504], [-2.352, 3.327, 18.504], [-6.279, -2.12, 18.51], [-2.346, 0.603, 18.502], [-4.312, -0.761, 19.92], [-0.385, 1.961, 19.92], [-4.314, 1.961, 19.92], [-0.385, 4.687, 19.921], [-6.279, 0.598, 21.415], [-2.349, 3.321, 21.409], [-6.281, -2.124, 21.415], [-2.35, 0.599, 21.431], [-0.388, 4.686, 22.812], [-4.315, -0.764, 22.81], [-0.378, 1.962, 22.812], [-4.315, 1.96, 22.816]]}}], "notes_on_the_results": {"notes": ["in 1 of its 4 cells the two crystals have mixed, so the interface isn't abrupt: the barrier there is that of the mixed layer found, and not of the contact's own crystal and face, and the interface energy includes the heat of that reaction, as far as this thin cell and short search let it go", "the search could add or remove atoms at the chemical potentials given, as if from a reservoir, and the interface energy includes what that gained; had the two crystals been their only source, with pure elements left over or the alloy's proportions shifted, the same cells would give 2.05 J/m², or less if those elements reacted in turn"]}, "run_times": ["structure search with the learned potential PET-MAD, 8 runs (134 to 180 atoms): 768 to 1,792 s each on 16 vCPUs (AMD EPYC).", "r²SCAN relaxation in our DFT code, 4 runs (134 to 180 atoms): 349 to 579 s each on 16 vCPUs (AMD EPYC, Intel Xeon).", "r²SCAN single point in our DFT code (178 atoms): 998 s on 16 vCPUs (AMD EPYC).", "r²SCAN single point in our DFT code, 3 runs (134 to 180 atoms): 186 to 256 s each on 16 vCPUs (AMD EPYC)."]}